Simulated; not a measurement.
{"formula": "Ba2MgTeO6", "space_group": "Fm-3m", "property": "band gap", "method": {"name": "HSE06, without phonons or spin–orbit coupling, but for the values that name the coupling", "program": "dft", "known_error": "In our tests on 150 semiconductors to which it gave 1 to 4 eV, HSE06 missed the measured gap by 0.3 eV on average, and was up to about 1 eV too narrow in ionic ones."}, "notes": ["The change that spin–orbit coupling makes to the gap is from HSE06 made self-consistent with it."], "structure": {"cell": {"a": 8.138}, "sites": [["Ba", "8c", 0.25, 0.25, 0.25], ["Mg", "4a", 0, 0, 0], ["Te", "4b", 0.5, 0.5, 0.5], ["O", "24e", 0.2617, 0, 0]], "relaxed_in": "r²SCAN", "starting_structure": "a calculated one from the Materials Cloud three-dimensional crystals database, as copied in the data set Massive Atomic Diversity"}, "values": {"band_gap_eV": 3.94, "gap_type": "direct", "valence_top_at": "Γ", "conduction_bottom_at": "Γ", "least_direct_gap_eV": 3.94, "band_gap_with_spin_orbit_eV": 3.94, "least_direct_gap_with_spin_orbit_eV": 3.94}, "ground_state": {"method": "r²SCAN", "program": "dft", "energy_above_hull_meV_per_atom": 0, "band_gap_eV": 2.91, "band_gap_with_spin_orbit_eV": 2.91, "magnetic_order": "none"}, "run_times": {"this_property": ["HSE06 single point, 2 runs (10 atoms): 6 s (3×3×3 k-mesh) and 9 s (4×4×4 k-mesh) on 16 vCPUs (AMD EPYC).", "HSE06+SOC single point (10 atoms, 3×3×3 k-mesh): 26 s on 16 vCPUs (AMD EPYC).", "Together these used 11 vCPU-minutes."]}}